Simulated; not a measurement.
{"material": "Ruddlesden–Popper Sr₄Hf₃O₁₀, as a (001) film at 0% biaxial strain", "wanted": "its permittivity, soft modes and gap, as a capacitor's dielectric", "series": ["Ruddlesden–Popper Sr₄M₃O₁₀, as a (001) film at 0% biaxial strain: M changes", "Ruddlesden–Popper Srₙ₊₁HfₙO₃ₙ₊₁, as a (001) film at 0% biaxial strain: n changes", "Ruddlesden–Popper Sr₄Hf₃O₁₀, as a (001) film under biaxial strain: the strain changes", "Ruddlesden–Popper A₄Hf₃O₁₀, as a (001) film at 0% biaxial strain: A changes"], "method": "Plane-wave PAW DFT in VASP 6.6.1 (a patched build, r10), at 0 K and without spin, in a neutral periodic cell, Sr₈Hf₆O₂₀. It has a cutoff of 600 eV, mostly the GW potentials, a correction for Pulay stress, and 16 k-points, moved a quarter of a step off Γ. The learned potential PET-MAD searched for distortions from 33 shaken starts, and PBEsol relaxed its lowest 3 minima and went on from the lowest. Each functional relaxed the atoms and the lattice itself, and went on downhill wherever a vibration at Γ was unstable, alone or with a strain, whose stiffness was taken from the learned potential. So only distortions with this cell's period were tried. The film is a bulk cell with no surfaces, which can stretch and shear out of its plane. Its strain is counted from the stress-free cell's lattice in the same functional, made tetragonal at its own volume, and is positive in tension. Force constants are by central differences: along all 99 directions in PBEsol, and along the soft and polar ones (20 in r²SCAN+rVV10 and 19 in the LDA) in the others, with PBEsol's between the rest. Optical permittivities and Born charges are by perturbation theory, which VASP doesn't have for meta-GGAs. So each permittivity that is labelled r²SCAN+rVV10 has that functional's structure and forces, but PBEsol's optical part and Born charges on that structure. For fields of 1 MV/cm, the atoms are relaxed at fixed strain under the field's forces on their zero-field Born charges, with the symmetry that the field leaves. Gaps are on a finer mesh through Γ. A hybrid's is for the r²SCAN+rVV10 structure, as PBEsol's gap there plus the hybrid's change from it on a coarse mesh. The dielectric-dependent hybrid is PBE0 with its share of exact exchange set to 1 over PBEsol's mean optical permittivity there.", "definitions": "Permittivities are relative and at fixed strain, for one domain with classical ions at 0 K, and have no part from moving walls, hopping defects or carriers. a, b and c are the conventional axes of the ideal Ruddlesden–Popper structure, as this cell deforms them. Where it shears them, values along a, b and c are along the three perpendicular directions that lie nearest to them. A mean is a third of the trace. A numerical range is for every force constant being 0.1 eV/Å² stiffer or softer, and a permittivity is given as over a value where a direction that carries a dipole is too flat to resolve. The permittivity between two fields is the change in electric displacement over the change in field, each applied to the relaxed cell. An axis's soft mode is the lowest transverse vibration that gives at least a tenth of the ions' permittivity along it, or else the one that gives most. Where several give about a tenth, a slight change in the forces can change which that is. Even with no strain, a film's plane can split equal vibrations, and so their share. Vibrations within 5 per cm of each other count as one. A negative frequency is an imaginary one. A polar distortion is one that allows a polarisation which the ions on their ideal sites wouldn't, and may be only a dopant's off-centring. Shifts are from the nearest ideal sites, less the anions' mean shift. Their polarisation has no part from the electrons, and includes that of the atoms that move around a dopant or vacancy, which isn't ferroelectricity. Space groups hold within 0.012 Å, and coordinations are Hoppe's effective ones. A cell's framework is the bonds of the cations on Hf's sites, up to 1.3 times each one's mean length. The cell counts as its phase while it keeps most of the ideal framework's bonds, gains few others, and keeps roughly its shape, so it may be tilted, distorted, or rebuilt around a dopant.", "known_errors": ["Against measurements, where the first method is judged by marks that were set beforehand. In these checks alone, a cell with any polar distortion counts as having a 1/ε of 0, since none of the measured crystals is ferroelectric.", "1/ε of zirconates, hafnates, scandates and like perovskites at room temperature, in r²SCAN+rVV10, PBEsol and the LDA: 22 values are off by a mean 10%, 13% and 11%, or with signs −2.5%, −8% and −2.3% (mark 20%). That passes.", "1/ε between undoped oxides or their axes, in r²SCAN+rVV10, PBEsol and the LDA: 20 changes are off by 23%, 24% and 26% of their mean size (mark 50%); the sign is right in 20, 20 and 20 of 20 (mark 80%). That passes. Scored again afterwards, with each polar cell's own permittivity: 20 changes are off by 24%, 26% and 26% of their mean size; the sign is right in 20, 19 and 20 of 20.", "Anatase's soft mode under strain, with no measurement on strained rutile, in r²SCAN+rVV10, PBEsol and the LDA: 3 changes are off by 113%, 121% and 62% of their mean size (mark 50%); the sign is right in 3, 3 and 3 of 3 (mark 100%). That misses.", "The permittivity in a field has no check against measurements for such oxides.", "Undoped oxides' soft modes at room temperature, in r²SCAN+rVV10, PBEsol and the LDA: 11 values are off by a mean 17%, 27% and 15%, or with signs −14%, −27% and −9% (mark 15%). That misses.", "Lattice constants from rutile to RuO₂, IrO₂ and SnO₂, in r²SCAN+rVV10, PBEsol and the LDA: 6 changes are off by 10%, 17% and 16% of their mean size (mark 20%); the sign is right in 6, 6 and 6 of 6 (mark 100%). That passes.", "Undoped oxides' lattice constants at room temperature, in r²SCAN+rVV10, PBEsol and the LDA: 12 values are off by a mean 0.2%, 0.3% and 1.2%, or with signs −0.2%, −0.3% and −1.2% (mark 0.5%). That passes.", "Undoped oxides' optical permittivity, which for the first method is PBEsol's on its structure, in r²SCAN+rVV10, PBEsol and the LDA: 7 values are off by a mean 15%, 16% and 15%, or with signs 15%, 16% and 15% (mark 10%). That misses.", "Undoped oxides' gaps, mostly optical ones, in HSE06, the dielectric-dependent hybrid, r²SCAN+rVV10, PBEsol and the LDA: 18 values are off by a mean 8%, 6%, 29%, 42% and 40%, or with signs −2.6%, 3.0%, −29%, −42% and −40% (mark 10%); 11 changes are off by 38%, 20%, 38%, 48% and 43% of their mean size (mark 50%); the sign is right in 10, 11, 10, 9 and 10 of 11 (mark 80%). That passes.", "A ferroelectric cell's permittivity is that of one frozen domain. So a dopant or strain that makes it more polar can lower it here, and yet raise it at room temperature, by bringing the Curie point nearer. No such permittivity has a check against measurements.", "A finer k-mesh moved a soft mode's force constant by up to 0.1 eV/Å² in rutile, anatase and SrTiO₃, which is about 3% of a permittivity of 100, and 30% of one of 1,000. Equivalent axes can differ by as much. Four cases were repeated whole on finer meshes, which moved their gaps by under 1%.", "In the first 63 repeats in Quantum ESPRESSO, with other potentials, PBEsol's 1/ε differed by a median 3%. Soft crystals differed more: KTaO₃'s permittivity was about 330 here and 2,500 there, and BaO's 109 and 75.", "The learned potential slightly favours polar forms. Of the first 135 cells that were searched again from another seed, two ended lower, by 1 and 4 meV per formula unit. "], "static_permittivity_normal_to_the_film": {"r²SCAN+rVV10": 18.9, "PBEsol": 20.2, "LDA": 19.2}, "static_permittivity_along_a_b_c": {"r²SCAN+rVV10": [27.9, 27.9, 18.9], "PBEsol": [29.4, 29.4, 20.2], "LDA": [27.1, 27.1, 19.2]}, "mean_static_permittivity": {"r²SCAN+rVV10": 24.9, "PBEsol": 26.3, "LDA": 24.5}, "principal_static_permittivities": {"r²SCAN+rVV10": [18.9, 23.8, 32.1], "PBEsol": [20.2, 25.8, 33.0], "LDA": [19.2, 24.2, 30.0]}, "optical_permittivity_along_a_b_c": {"PBEsol": [4.28, 4.28, 4.25], "LDA": [4.3, 4.3, 4.27]}, "normal to the film": {"static_permittivity's_numerical_range": {"r²SCAN+rVV10": [18.6, 19.2], "PBEsol": [19.8, 20.5], "LDA": [18.9, 19.6]}, "permittivity_between_fields_of_±1_MV_per_cm": {"r²SCAN+rVV10": 18.9, "PBEsol": 20.2, "LDA": 19.2}, "polarisation_gained_in_each_field_uC_per_cm2": {"r²SCAN+rVV10": [1.58, 1.58], "PBEsol": [1.7, 1.7], "LDA": [1.61, 1.61]}, "energy_stored_in_each_field_J_per_cm3": {"r²SCAN+rVV10": [0.79, 0.79], "PBEsol": [0.85, 0.85], "LDA": [0.81, 0.81]}}, "soft_mode_along_a_b_c_per_cm": {"r²SCAN+rVV10": [130, 130, 147], "PBEsol": [120, 120, 143], "LDA": [132, 132, 149]}, "its_share_of_the_ions'_permittivity": {"r²SCAN+rVV10": [0.12, 0.12], "LDA": [0.16, 0.16, 0.16]}, "the_cell's_lowest_and_highest_optical_vibration_per_cm": {"PBEsol": [58, 805]}, "gap_eV": {"r²SCAN+rVV10": 4.76, "PBEsol": 4.17, "LDA": 4.17, "HSE06": 5.83, "dielectric-dependent hybrid": 6.43}, "dielectric-dependent_hybrid's_share_of_exact_exchange": 0.234, "space_group": {"r²SCAN+rVV10": "P2_1/c", "PBEsol": "P2_1/c", "LDA": "P2_1/c"}, "a_b_c_A": {"r²SCAN+rVV10": [4.079, 4.079, 28.991], "PBEsol": [4.079, 4.079, 28.902], "LDA": [4.044, 4.044, 28.646]}, "angles_deg": {"r²SCAN+rVV10": [89.8, 89.8, 90.0], "PBEsol": [89.7, 89.7, 90.0], "LDA": [89.7, 89.7, 90.0]}, "volume_per_formula_unit_A3": {"r²SCAN+rVV10": 241.22, "PBEsol": 240.42, "LDA": 234.2}, "mean_polar_shift_of_Hf_along_a_b_c_A": {"r²SCAN+rVV10": [0.0, 0.0, 0.0], "PBEsol": [0.0, 0.0, 0.0], "LDA": [0.0, 0.0, 0.0]}, "mean_angle_at_the_anions_that_join_octahedra_deg": {"r²SCAN+rVV10": 159.0, "PBEsol": 157.7, "LDA": 156.9}, "as_a_film": {"normal_along_a_b_c": [0.0, 0.0, 1.0], "mean_stress_in_the_plane_GPa": {"r²SCAN+rVV10": 0.0, "PBEsol": 0.0, "LDA": 0.0}, "energy_over_the_stress-free_cell_meV_per_formula_unit": {"r²SCAN+rVV10": 0.0, "PBEsol": 0.0, "LDA": 0.2}}, "what_explains_them_in_r²SCAN+rVV10": {"by_element": {"Sr": {"mean_bond_A": 2.654, "shortest_bond_A": 2.428, "coordination": 7.4, "largest_shift_A": 0.16, "mean_PBEsol_born_charge_along_a_b_c_e": [2.44, 2.44, 2.59]}, "Hf": {"mean_bond_A": 2.076, "shortest_bond_A": 2.063, "coordination": 6.0, "largest_shift_A": 0.09, "mean_PBEsol_born_charge_along_a_b_c_e": [5.67, 5.67, 5.37]}, "O": {"largest_shift_A": 0.4, "mean_PBEsol_born_charge_along_a_b_c_e": [-2.68, -2.68, -2.65]}}, "framework's_bonds": {"ideal": 36, "lost": 0, "new": 0}, "valence_edge": {"over_the_mean_potential_at_the_oxygen_cores_eV": 121.48, "elements'_shares": {"O": 0.95}}, "conduction_edge": {"over_the_mean_potential_at_the_oxygen_cores_eV": 126.24, "elements'_shares": {"Hf": 0.8, "Sr": 0.14, "O": 0.06}}}, "changes": {"from": "Ruddlesden–Popper Sr₄Hf₃O₁₀, stress-free", "1000 over the mean static permittivity": {"r²SCAN+rVV10": 0.0, "PBEsol": -0.1, "LDA": 0.0, "methods_agree_on_the_sign": "too close to tell"}, "the gap, in eV": {"r²SCAN+rVV10": 0.0, "PBEsol": -0.01, "LDA": -0.01, "HSE06": 0.0, "dielectric-dependent hybrid": 0.0, "methods_agree_on_the_sign": "too close to tell"}}, "run_times": ["a search with the learned potential PET-MAD, 2 runs (34 atoms): 149 to 201 s each on 16 vCPUs (AMD EPYC, Intel Xeon).", "PBEsol relaxation in VASP, 8 runs (34 atoms): 290 to 586 s each on 32 vCPUs (AMD EPYC, Intel Xeon).", "PBEsol forces on displaced atoms in VASP, 10 runs (34 atoms): 910 to 2,181 s each on 32 vCPUs (AMD EPYC, Intel Xeon).", "r²SCAN+rVV10 relaxation in VASP, 2 runs (34 atoms): 1,050 to 1,338 s each on 32 vCPUs (AMD EPYC).", "PBEsol permittivity and Born charges by perturbation theory in VASP, 3 runs (34 atoms): 2,003 to 2,410 s each on 32 vCPUs (AMD EPYC, Intel Xeon).", "r²SCAN+rVV10 forces on displaced atoms in VASP, 14 runs (34 atoms): 497 to 1,396 s each on 32 vCPUs (AMD EPYC, Intel Xeon).", "r²SCAN+rVV10 relaxation under constant forces in VASP, 2 runs (34 atoms): 933 to 1,427 s each on 32 vCPUs (AMD EPYC, Intel Xeon).", "r²SCAN+rVV10 levels on a fine mesh in VASP (34 atoms): 314 s on 32 vCPUs (Intel Xeon).", "PBEsol relaxation under constant forces in VASP (34 atoms): 285 s on 32 vCPUs (Intel Xeon).", "PBEsol levels on a fine mesh in VASP, 3 runs (34 atoms): 145 to 231 s each on 32 vCPUs (AMD EPYC, Intel Xeon).", "LDA relaxation in VASP, 2 runs (34 atoms): 674 to 697 s each on 32 vCPUs (AMD EPYC, Intel Xeon).", "LDA forces on displaced atoms in VASP, 6 runs (34 atoms): 295 to 1,385 s each on 32 vCPUs (AMD EPYC).", "LDA permittivity and Born charges by perturbation theory in VASP (34 atoms): 1,879 s on 32 vCPUs (AMD EPYC).", "LDA relaxation under constant forces in VASP (34 atoms): 387 s on 32 vCPUs (AMD EPYC).", "LDA levels on a fine mesh in VASP (34 atoms): 413 s on 32 vCPUs (AMD EPYC).", "HSE06 single point in VASP, 2 runs (34 atoms): 1,376 to 1,574 s each on 32 vCPUs (AMD EPYC, Intel Xeon).", "dielectric-dependent hybrid single point in VASP (34 atoms): 1,827 s on 32 vCPUs (AMD EPYC)."]}